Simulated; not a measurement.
{"material": "amorphous Mg₂Y₂O₅ on 4H-SiC", "family": "amorphous insulators on GaN and silicon carbide", "design": {"channel": "4H-SiC", "host": "Y", "guest": "Mg", "share": 0.5, "nitrogen": 0}, "what": "one cell of amorphous Mg₂Y₂O₅", "formula": "Mg24Y24O60", "method": "Quenched from the melt with the learned potential PET-MAD, which also gave the vibrations, and relaxed with its cell in r²SCAN (our DFT code). The gap with vibrations is from one snapshot, so its difference from the gap at rest is noisy. A gap is at Γ. It passes over one filled level for every 20 anions, and up to as many empty ones that are spread over fewer than ten atoms. The optical permittivity is from r²SCAN in VASP.", "check_against_measurements": {"summary": "Barriers for holes were compared with 18 photoemission values from three groups, mostly of simple oxides on GaN. A change of insulator within one group's values was 0.63 eV off, against 1.03 eV for predicting no change, but among the metal oxides alone it was hardly better than predicting no change. Barriers for electrons failed the same check (1.6 eV off, no better than no change), and oxynitrides, the interface's own dipole and the other properties are unchecked.", "properties": {"barrier for holes": {"bar": "missed, with an error in a change of 0.63 eV, where 0.5 was allowed and predicting no change gives 1.03", "least_change_taken_as_resolved": "0.65 eV"}}, "failed": {"barrier for electrons": "an error in a change of 1.63 eV, against a bar of 0.50 and 1.60 for predicting no change"}}, "known_limit": "Against 12 measured cases on GaN and SiC, ten of this method's conduction edges were within about 0.8 eV, as often high as low. MgO's was about 3 eV too low, and that of an oxide of Al and Ti 1.5 eV too high. So a change in the barrier for electrons between insulators was no better than predicting none.", "caveats": ["By our own rule, a cell is partly crystallised if its cations' strongest Bragg peak is over half a perfect crystal's. Glassy ones have 0.15 to 0.4 of it, and some lie between.", "The hybrid's gaps of these glasses can miss those of real films by about 2 eV either way. Silica's is 9.9 eV against a measured 8.9 (Afanas'ev and Stesmans, 2000), and MgO's barriers on GaN are 2.3 eV for holes and 0.1 for electrons, against a measured 1.2 and 2.8 (Supardan and colleagues, 2019)."], "quench_ps": 13.8, "partly_crystallised": false, "density_g_cm3": 4.26, "optical_permittivity_zz": 3.489, "gap_ev": {"r2scan": 4.078, "hse06": 5.034, "dielectric_dependent_pbe0": 6.102, "dielectric_dependent_pbe0_with_vibrations": 5.875}, "cations": {"Mg": {"anions_around": 4.5, "median_bond_angstrom": 2.021}, "Y": {"anions_around": 6.542, "median_bond_angstrom": 2.301}}, "largest_force_left_ev_angstrom": 0.018, "structure_from_learned_potential": {"lattice_angstrom": [[11.296, 0.0, 0.0], [0.0, 11.296, 0.0], [0.0, 0.0, 11.296]], "sites_fractional": [["O", 0.3624, 0.3528, 0.6574], ["Mg", 0.244, 0.134, 0.3156], ["O", 0.2144, 0.4724, 0.4213], ["O", 0.7402, 0.1624, 0.9665], ["Mg", 0.0643, 0.4581, 0.0327], ["Mg", 0.7536, 0.7698, 0.7578], ["O", 0.4704, 0.526, 0.4353], ["Y", 0.3542, 0.8628, 0.2323], ["Mg", 0.4626, 0.6067, 0.2796], ["O", 0.8003, 0.2234, 0.5723], ["O", 0.6367, 0.3896, 0.9121], ["Y", 0.7911, 0.3347, 0.0528], ["Mg", 0.8087, 0.0808, 0.1301], ["Y", 0.8162, 0.5671, 0.2438], ["O", 0.8262, 0.632, 0.8329], ["O", 0.4546, 0.0957, 0.5586], ["Mg", 0.3678, 0.9616, 0.63], ["Mg", 0.0957, 0.991, 0.8053], ["O", 0.7869, 0.8654, 0.9051], ["O", 0.1484, 0.2098, 0.1921], ["O", 0.1767, 0.0707, 0.9399], ["O", 0.3909, 0.2857, 0.881], ["O", 0.0276, 0.8176, 0.1326], ["O", 0.2852, 0.7699, 0.0617], ["O", 0.9755, 0.0542, 0.4975], ["Mg", 0.5291, 0.0391, 0.1375], ["Y", 0.2991, 0.227, 0.063], ["Y", 0.9524, 0.4973, 0.7763], ["O", 0.9756, 0.3074, 0.4278], ["O", 0.4915, 0.9874, 0.2998], ["O", 0.5519, 0.5298, 0.702], ["O", 0.1682, 0.529, 0.1534], ["O", 0.326, 0.5666, 0.8985], ["Mg", 0.8678, 0.8485, 0.2039], ["Y", 0.3377, 0.9451, 0.937], ["Y", 0.6434, 0.7898, 0.041], ["Y", 0.0922, 0.0148, 0.1265], ["O", 0.8018, 0.7622, 0.3404], ["O", 0.9784, 0.5445, 0.5915], ["O", 0.5389, 0.9565, 0.9791], ["Y", 0.0861, 0.1805, 0.5916], ["O", 0.074, 0.7853, 0.4563], ["Mg", 0.4838, 0.1242, 0.3966], ["Y", 0.2459, 0.4127, 0.81], ["O", 0.1891, 0.0019, 0.6569], ["O", 0.5788, 0.642, 0.9311], ["O", 0.9307, 0.0124, 0.2613], ["O", 0.9126, 0.3406, 0.894], ["Y", 0.353, 0.3482, 0.4622], ["Mg", 0.6838, 0.5365, 0.8182], ["O", 0.4342, 0.0434, 0.7904], ["Y", 0.9063, 0.687, 0.4871], ["Mg", 0.3297, 0.6374, 0.4842], ["Mg", 0.2031, 0.7052, 0.9026], ["O", 0.7808, 0.435, 0.686], ["O", 0.6786, 0.4592, 0.1553], ["Mg", 0.1357, 0.4875, 0.571], ["Y", 0.9388, 0.7422, 0.9562], ["O", 0.1565, 0.3279, 0.9614], ["Mg", 0.3152, 0.5816, 0.0752], ["O", 0.5121, 0.207, 0.0919], ["O", 0.0722, 0.8208, 0.8295], ["Y", 0.5606, 0.324, 0.2386], ["Y", 0.1252, 0.6902, 0.2576], ["O", 0.7075, 0.944, 0.1725], ["O", 0.9354, 0.4252, 0.1468], ["O", 0.7689, 0.5136, 0.4368], ["Y", 0.0833, 0.3941, 0.2908], ["Mg", 0.8781, 0.4076, 0.5307], ["O", 0.5397, 0.7544, 0.2211], ["O", 0.3879, 0.2351, 0.2966], ["Mg", 0.5835, 0.9475, 0.8017], ["O", 0.7078, 0.0574, 0.7516], ["O", 0.5828, 0.2547, 0.7157], ["O", 0.4408, 0.4871, 0.1527], ["Mg", 0.0494, 0.9454, 0.391], ["Mg", 0.6262, 0.1578, 0.5739], ["Y", 0.8483, 0.1637, 0.383], ["Mg", 0.5624, 0.5028, 0.0307], ["Mg", 0.4997, 0.3891, 0.7818], ["Mg", 0.8325, 0.0318, 0.8909], ["O", 0.0655, 0.5848, 0.9135], ["O", 0.3058, 0.811, 0.8044], ["O", 0.7478, 0.2204, 0.2191], ["Y", 0.1727, 0.7931, 0.6394], ["Mg", 0.4102, 0.1902, 0.6979], ["O", 0.1934, 0.965, 0.2986], ["O", 0.9578, 0.1006, 0.7687], ["Y", 0.4417, 0.6809, 0.7576], ["O", 0.991, 0.5779, 0.3292], ["O", 0.0944, 0.3587, 0.6908], ["O", 0.8462, 0.812, 0.6215], ["O", 0.8089, 0.7063, 0.1039], ["Mg", 0.0339, 0.2042, 0.9199], ["Y", 0.7817, 0.2569, 0.7635], ["O", 0.7051, 0.0304, 0.4649], ["O", 0.2422, 0.602, 0.647], ["O", 0.3374, 0.0324, 0.1126], ["Y", 0.5574, 0.1744, 0.9092], ["O", 0.353, 0.7985, 0.5649], ["O", 0.5885, 0.7998, 0.7266], ["Y", 0.6209, 0.4515, 0.5394], ["Y", 0.8356, 0.9985, 0.615], ["Y", 0.6461, 0.8781, 0.3473], ["O", 0.9459, 0.0796, 0.0199], ["O", 0.3118, 0.6938, 0.3167], ["O", 0.5731, 0.2813, 0.4393], ["O", 0.2179, 0.2095, 0.4663]]}, "structure_after_r2scan": {"lattice_angstrom": [[11.496, 0.065, -0.022], [0.065, 10.906, 0.067], [-0.022, 0.067, 11.432]], "sites_fractional": [["O", 0.3501, 0.3514, 0.6584], ["Mg", 0.2403, 0.1412, 0.3184], ["O", 0.2226, 0.4997, 0.4416], ["O", 0.7233, 0.1441, 0.9888], ["Mg", 0.0682, 0.452, 0.0466], ["Mg", 0.7558, 0.7711, 0.7615], ["O", 0.477, 0.5221, 0.4206], ["Y", 0.3654, 0.8824, 0.2173], ["Mg", 0.4673, 0.6077, 0.2652], ["O", 0.7914, 0.2285, 0.5701], ["O", 0.6424, 0.3789, 0.9028], ["Y", 0.7965, 0.3256, 0.0497], ["Mg", 0.8244, 0.0787, 0.1389], ["Y", 0.8195, 0.5591, 0.2414], ["O", 0.825, 0.6287, 0.84], ["O", 0.4502, 0.0761, 0.5547], ["Mg", 0.3649, 0.943, 0.6473], ["Mg", 0.0898, 0.9789, 0.7934], ["O", 0.7895, 0.8683, 0.9066], ["O", 0.1488, 0.2286, 0.2012], ["O", 0.1566, 0.0502, 0.9279], ["O", 0.3958, 0.3085, 0.8975], ["O", 0.0338, 0.8219, 0.1294], ["O", 0.3016, 0.7849, 0.0616], ["O", 0.9724, 0.0468, 0.5005], ["Mg", 0.588, 0.0538, 0.1323], ["Y", 0.3136, 0.2634, 0.0921], ["Y", 0.9564, 0.5022, 0.7743], ["O", 0.9731, 0.3021, 0.4315], ["O", 0.5106, 0.9992, 0.281], ["O", 0.5477, 0.5358, 0.6965], ["O", 0.1771, 0.527, 0.1595], ["O", 0.3271, 0.5705, 0.899], ["Mg", 0.8775, 0.8433, 0.2039], ["Y", 0.3295, 0.9531, 0.9397], ["Y", 0.6506, 0.7838, 0.0418], ["Y", 0.1003, 0.0324, 0.1201], ["O", 0.8061, 0.7565, 0.3367], ["O", 0.9754, 0.5308, 0.5836], ["O", 0.5374, 0.9578, 0.9894], ["Y", 0.0866, 0.1754, 0.5882], ["O", 0.0749, 0.7827, 0.4516], ["Mg", 0.4811, 0.1197, 0.3951], ["Y", 0.2391, 0.4107, 0.8197], ["O", 0.1862, 0.9987, 0.6477], ["O", 0.5779, 0.6361, 0.9309], ["O", 0.9375, 0.0151, 0.2628], ["O", 0.9038, 0.3382, 0.8855], ["Y", 0.3546, 0.3552, 0.4623], ["Mg", 0.6834, 0.5349, 0.815], ["O", 0.4348, 0.0494, 0.7957], ["Y", 0.9084, 0.6822, 0.4818], ["Mg", 0.3412, 0.6391, 0.4617], ["Mg", 0.1909, 0.6867, 0.8612], ["O", 0.7759, 0.4447, 0.6821], ["O", 0.6792, 0.4564, 0.1458], ["Mg", 0.1346, 0.4779, 0.5847], ["Y", 0.9429, 0.7412, 0.9582], ["O", 0.1573, 0.3221, 0.9683], ["Mg", 0.314, 0.5959, 0.0698], ["O", 0.515, 0.2186, 0.0989], ["O", 0.0597, 0.8059, 0.8064], ["Y", 0.5685, 0.3277, 0.2467], ["Y", 0.1333, 0.6964, 0.2588], ["O", 0.7239, 0.9386, 0.1708], ["O", 0.9367, 0.4135, 0.1524], ["O", 0.7656, 0.5037, 0.4293], ["Y", 0.0839, 0.3939, 0.3037], ["Mg", 0.8721, 0.4, 0.5315], ["O", 0.5528, 0.7524, 0.2164], ["O", 0.3846, 0.2417, 0.2994], ["Mg", 0.5868, 0.9549, 0.8159], ["O", 0.7065, 0.0631, 0.7524], ["O", 0.573, 0.2599, 0.7037], ["O", 0.4366, 0.4815, 0.1447], ["Mg", 0.0523, 0.9492, 0.3861], ["Mg", 0.6239, 0.1476, 0.5734], ["Y", 0.8452, 0.1599, 0.387], ["Mg", 0.5569, 0.4866, 0.0224], ["Mg", 0.4865, 0.3942, 0.7718], ["Mg", 0.8334, 0.0393, 0.898], ["O", 0.0603, 0.5783, 0.9254], ["O", 0.3012, 0.822, 0.7967], ["O", 0.7409, 0.212, 0.2253], ["Y", 0.164, 0.7846, 0.6297], ["Mg", 0.413, 0.1839, 0.6842], ["O", 0.1981, 0.9675, 0.2986], ["O", 0.9519, 0.0933, 0.7665], ["Y", 0.4474, 0.6871, 0.7724], ["O", 0.9938, 0.581, 0.3227], ["O", 0.0913, 0.3409, 0.7028], ["O", 0.8408, 0.8022, 0.6192], ["O", 0.8181, 0.7018, 0.1029], ["Mg", 0.0364, 0.2058, 0.9046], ["Y", 0.7704, 0.2634, 0.7599], ["O", 0.7085, 0.0233, 0.4673], ["O", 0.1811, 0.5923, 0.7055], ["O", 0.3105, 0.0577, 0.1069], ["Y", 0.5484, 0.186, 0.9151], ["O", 0.3484, 0.7683, 0.5773], ["O", 0.5899, 0.8061, 0.7379], ["Y", 0.6231, 0.4468, 0.54], ["Y", 0.8364, 0.9955, 0.6205], ["Y", 0.6536, 0.8739, 0.3416], ["O", 0.945, 0.1087, 0.0248], ["O", 0.3235, 0.7056, 0.304], ["O", 0.5671, 0.2745, 0.4433], ["O", 0.207, 0.2315, 0.4589]]}, "run_times": ["r²SCAN and HSE06 on the channel's crystal in our DFT code (8 atoms): 8 s on 16 vCPUs (Intel Xeon).", "melt, quench and vibrations of the glass with PET-MAD, 6 runs (108 atoms): 1,428 to 1,977 s each on 4 vCPUs (AMD EPYC).", "r²SCAN relaxation of the glass in our DFT code, 6 runs (108 atoms): 84 to 479 s each on 16 vCPUs (AMD EPYC, Intel Xeon).", "levels of the glass in our DFT code, once with HSE06 and twice with dielectric-dependent PBE0, 6 runs (108 atoms): 195 to 563 s each on 16 vCPUs (AMD EPYC, Intel Xeon).", "melt and quench of the insulator on the channel with PET-MAD, 10 runs (279 atoms): 1,160 to 1,906 s each on 16 vCPUs (AMD EPYC).", "r²SCAN relaxation of the stack in our DFT code, 10 runs (375 atoms): 198 to 315 s each on 16 vCPUs (AMD EPYC, Intel Xeon)."]}